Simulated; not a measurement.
{"formula": "Ti2RhGe2", "space_group": "C2/m", "property": "Bader charges", "method": {"name": "r²SCAN, with Bader's analysis of the density", "program": "our DFT code", "known_error": "In our tests on over 100 crystals, our DFT code's and VASP's mean charges of an element differed by 0.01 e in the median, and by about 0.3 e at most, in perchlorates, where our DFT code's match a calculation with all the electrons."}, "notes": ["Sites are numbered by element in the order of the structure's list, and are given only where an element's atoms differ by 0.05 e or more.", "A Bader charge is not an oxidation state: in a salt it's usually smaller, and in an alloy it also counts how the atoms share the space.", "Our own script averages the atoms' charges, and gives any maximum of the density on a bond between two like atoms of a non-metal or metalloid to those atoms.", "Electrons between the atoms, as in an electride, count as an atom's unless the density has a maximum there."], "values": {"mean_charges_e": {"Ti": 1.35, "Rh": -1.04, "Ge": -0.84}, "charges_of_unlike_sites_e": {"Ti1": 1.4, "Ti2": 1.31, "Ge1": -0.45, "Ge2": -1.22}, "mean_basin_volumes_Å3": {"Ti": 11.3, "Rh": 18.6, "Ge": 18.8}}, "structure": {"cell": {"a": 9.88, "b": 3.928, "c": 9.137, "beta": 117.36}, "sites": [["Ti", "4i", 0.0009, 0, 0.3266], ["Ti", "4i", 0.177, 0, 0.0983], ["Rh", "4i", 0.2865, 0, 0.6362], ["Ge", "4i", 0.3629, 0, 0.4143], ["Ge", "4i", 0.4615, 0, 0.1165]], "relaxed_in": "r²SCAN", "starting_structure": "a calculated one from the Alexandria database"}, "ground_state": {"method": "r²SCAN", "program": "our DFT code", "energy_above_hull_meV_per_atom": 95, "magnetic_order": "none"}, "run_times": {"this_property": ["Our DFT code, r²SCAN single point with Bader charges (10 atoms, 540 k-points): 10 s on 16 vCPUs (Intel Xeon)."]}}